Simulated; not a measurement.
{"formula": "Sc4GeC2S", "space_group": "P-6m2", "property": "Bader charges", "method": {"name": "r²SCAN, with Bader's analysis of the density", "program": "our DFT code", "known_error": "In our tests on over 100 crystals, our DFT code's and VASP's mean charges of an element differed by 0.01 e in the median, and by about 0.3 e at most, in perchlorates, where our DFT code's match a calculation with all the electrons."}, "notes": ["Sites are numbered by element in the order of the structure's list, and are given only where an element's atoms differ by 0.05 e or more.", "A Bader charge is not an oxidation state: in a salt it's usually smaller, and in an alloy it also counts how the atoms share the space.", "Our own script averages the atoms' charges, and gives any maximum of the density on a bond between two like atoms of a non-metal or metalloid to those atoms.", "Electrons between the atoms, as in an electride, count as an atom's unless the density has a maximum there."], "values": {"mean_charges_e": {"Sc": 1.73, "Ge": -1.16, "C": -2.18, "S": -1.38}, "charges_of_unlike_sites_e": {"Sc1": 1.76, "Sc2": 1.69}, "mean_basin_volumes_Å3": {"Sc": 10.1, "Ge": 29.4, "C": 17.9, "S": 22.9}}, "structure": {"cell": {"a": 3.387, "c": 12.944}, "sites": [["Sc", "2g", 0, 0, 0.363], ["Sc", "2h", "1/3", "2/3", 0.1736], ["Ge", "1a", 0, 0, 0], ["C", "2i", "2/3", "1/3", 0.2674], ["S", "1d", "1/3", "2/3", 0.5]], "relaxed_in": "r²SCAN", "starting_structure": "a calculated one from the Open Quantum Materials Database"}, "ground_state": {"method": "r²SCAN", "program": "our DFT code", "energy_above_hull_meV_per_atom": 27, "magnetic_order": "none"}, "run_times": {"this_property": ["Our DFT code, r²SCAN single point with Bader charges (8 atoms, 900 k-points): 22 s on 4 vCPUs (AMD EPYC)."]}}